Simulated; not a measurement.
{"formula": "Nb5VMo6", "space_group": "Immm", "property": "electric field gradients and quadrupole couplings", "method": {"name": "r²SCAN", "program": "dft", "known_error": "In our tests on 74 crystals, 83 quadrupole couplings of various elements lay typically 10% from the measured ones, and within 25% four times in five, though small ones can be far off."}, "caution": "Some of these results are doubtful; see the notes after them.", "values": {"sites": null}, "structure": {"cell": {"a": 4.518, "b": 6.389, "c": 13.548}, "sites": [["Nb", "2a", 0, 0, 0], ["Nb", "4i", 0, 0, 0.3352], ["Nb", "4j", 0.5, 0, 0.1666], ["V", "2d", 0.5, 0, 0.5], ["Mo", "4h", 0, 0.2455, 0.5], ["Mo", "8l", 0, 0.2523, 0.1647]], "relaxed_in": "r²SCAN", "starting_structure": "a calculated one from the Alexandria database"}, "ground_state": {"method": "r²SCAN", "program": "dft", "energy_above_hull_meV_per_atom": 19, "magnetic_order": "none"}, "notes_on_the_results": {"notes": ["The gradients are for atoms at rest. Vzz is the tensor's principal value of largest size, in 10²¹ V/m², and η its asymmetry. C_Q is the size of eQVzz/h, for ⁹³Nb, which has spin 9/2 and Q = −320 mb (Stone, IAEA, INDC(NDS)-0833, 2021). A site's number counts its element's sites in the structure's order. None is given as a value, since a gradient at Nb didn't settle.", "The gradient at Nb1 didn't settle, since its Vzz of about +0.46 changes by 0.12 on a coarser mesh of k-points.", "The gradient at Nb2 didn't settle, since its Vzz of about −0.13 changes by 0.27 on a coarser mesh of k-points.", "The gradient at Nb3 didn't settle, since its Vzz of about −0.27 changes by 0.25 on a coarser mesh of k-points.", "Vzz at other sites: V −0.12, Mo1 −1.26, Mo2 −1.23.", "At another element's site that isn't called unsure, a coarser mesh of k-points may change the gradient by up to a quarter, or by 0.04 × 10²¹ V/m² where it is small."]}, "run_times": {"this_property": ["r²SCAN single point with electric field gradients, 2 runs (12 atoms): 8 s (480 k-points) and 16 s (960 k-points) on 16 vCPUs (AMD EPYC)."]}}